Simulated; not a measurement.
{"formula": "CuAuO2", "space_group": "P6_3/mmc", "property": "magnetic ground state among collinear orders", "method": {"name": "r²SCAN", "program": "dft", "known_error": "On oxides and halides that come out as metals without a U in our tests, it told rightly whether a magnet has a net moment or is an antiferromagnet in 25 of 44, and gave moments to 32 of 38 that have no magnetic order. Its competing phases and elements may have used any of our builds. Put on one zero, their energies agreed within 0.13 meV per atom in nine of ten, but about one magnetic run in fifty ended in another state."}, "notes": ["The moments are spins alone, and a site's is that within a sphere whose radius is about 0.4 of its atom's shortest bond.", "The values with spin–orbit coupling rest on a further run, with no atom moved and the spins started along c. All the others leave it out.", "The polarisation is averaged over about 0.1 eV.", "Without a U, r²SCAN can turn an insulating oxide or halide with moments into a metal.", "r²SCAN can give a metal moments that are too large, or that the real one lacks, and can choose the wrong order."], "caution": "Some of these results are doubtful; see the notes after them.", "values": {"magnetic_order": "ferromagnetic", "kind_of_order_is_decided_in_this_method": false, "net_moment_μB_per_formula_unit": 1.68, "magnetisation_T": 0.42, "site_moments_μB": {"Cu": 0.9, "Au": 0.04, "O": 0.36}, "spin_polarisation_at_fermi_level_percent": 6, "with_spin_orbit": {"sizes_of_spin_moments_μB": {"Cu": 0.9, "O": 0.36}, "net_spin_moment_μB_per_formula_unit": 1.68}, "without_it_on_the_same_k_points": {"sizes_of_spin_moments_μB": {"Cu": 0.9, "O": 0.36}, "net_spin_moment_μB_per_formula_unit": 1.7}, "list_of_orders": [{"order": "spins opposed in none of the Cu–Cu pairs at 2.98 Å and half at 6.07 Å", "energy_meV_per_magnetic_atom": -1.6}, {"order": "parallel spins", "energy_meV_per_magnetic_atom": 0}, {"order": "spins opposed in none of the Cu–Cu pairs at 2.98 Å and all at 6.07 Å", "energy_meV_per_magnetic_atom": 4.8}, {"order": "spins opposed in 1/3 of the Cu–Cu pairs at 2.98 Å and none at 6.07 Å", "energy_meV_per_magnetic_atom": 5.1}]}, "structure": {"cell": {"a": 2.985, "c": 12.142}, "sites": [["Cu", "2a", 0, 0, 0], ["Au", "2c", "1/3", "2/3", 0.25], ["O", "4f", "1/3", "2/3", 0.0836]], "relaxed_in": "r²SCAN", "starting_structure": "a calculated one from the Alexandria database"}, "ground_state": {"method": "r²SCAN", "program": "dft", "energy_above_hull_meV_per_atom": 0}, "notes_on_the_results": {"notes": ["By their coarse meshes of k-points, the list's energies can be several meV off.", "The magnetic order is undecided, since the lowest states are too close to rank with confidence. One of them has opposed spins and no net moment, and the values are for another.", "This is the lowest state found from 11 collinear starts. The list's distances and energies, per Cu, are from rougher runs with fewer k-points, on the structure relaxed from parallel spins. With the two compared states relaxed and with the full k-points, the best other state lies 0.8 meV per Cu higher. The list leaves out further states, from +5.2 up.", "By our own fit to the orders' energies, the couplings compete. So a non-collinear order, which this search leaves out, is likely to be lower."]}}